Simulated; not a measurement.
{"formula": "CaWO4", "space_group": "I4_1/a", "property": "Bader charges", "method": {"name": "r²SCAN, with Bader's analysis of the density", "program": "our DFT code", "known_error": "In our tests on over 100 crystals, our DFT code's and VASP's mean charges of an element differed by 0.01 e in the median, and by about 0.3 e at most, in perchlorates, where our DFT code's match a calculation with all the electrons."}, "notes": ["A Bader charge is not an oxidation state: in a salt it's usually smaller, and in an alloy it also counts how the atoms share the space.", "Our own script averages the atoms' charges, and gives any maximum of the density on a bond between two like atoms of a non-metal or metalloid to those atoms.", "The values leave out spin–orbit coupling.", "The remaining notes are on the crystal's structure and ground state.", "In a wide-gap oxide of Ti, V, Nb, Ta, Mo or W, the gap in r²SCAN is typically 0 to 15% below the measured edge of absorption, by our tests."], "values": {"mean_charges_e": {"Ca": 1.67, "W": 3.0, "O": -1.17}, "mean_basin_volumes_Å3": {"Ca": 11.6, "W": 10.0, "O": 14.1}}, "structure": {"origin_choice": 2, "cell": {"a": 5.241, "c": 11.345}, "sites": [["Ca", "4a", 0, 0.25, 0.125], ["W", "4b", 0, 0.25, 0.625], ["O", "16f", 0.1539, 0.0086, 0.7109]], "relaxed_in": "r²SCAN", "starting_structure": "a measured one from the Crystallography Open Database"}, "ground_state": {"method": "r²SCAN", "program": "our DFT code", "energy_above_hull_meV_per_atom": 0, "magnetic_order": "none"}, "notes_on_the_results": {"notes": ["The remaining notes are on the crystal's structure and ground state.", "An estimate puts this formula's other structure higher. It rests on a stored DFT result in our DFT code's r²SCAN+rVV10, shifted by a fit to the scale of our DFT code's r²SCAN. Only the shift depends on a structure that a learned potential relaxed."]}, "run_times": {"this_property": ["Our DFT code, r²SCAN single point with Bader charges (12 atoms, 245 k-points): 6 s on 4 vCPUs (AMD EPYC)."]}}